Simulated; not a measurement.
{"formula": "Nb2InB", "space_group": "P6_3/mmc", "property": "orbital make-up of the electronic states", "method": {"name": "r²SCAN, with Löwdin's projections of the states", "program": "our DFT code", "known_error": "In our tests on 61 crystals, our DFT code and VASP agreed within 0.05 eV on a centre and 1 point on a share nine times in ten, but another choice of orbitals often changes a share by 10 to 60% of itself, and typically moves a centre by 0.1 eV, or by 0.3 for an early metal's d and 0.7 for a metal's p."}, "notes": ["Our DFT code projects the states on free atoms' orbitals, made orthogonal by Löwdin's method, and our own script averages over energy, so counts and shares are approximate.", "A shell's centre is the mean energy of the middle 80% of its filled states, over all its element's atoms, and its marks are the means around their 10% and 90% points. Its count includes its share of the bonds, so a formally empty shell has one too.", "Energies are from the Fermi level, and states are counted down to −17 eV. A shell may have gaps between its marks, so its centre is a mean and needn't be a level. Weight in a distant band can pull a mark far out, and the centre too.", "Densities of states are of both spins, and are converged to about 5%, except beside narrow peaks and in dips. Those at the Fermi level are averaged over about 0.1 eV, so beside a steep edge they take in its tail.", "The rest of the states lies in shells that aren't named, such as most elements' outer s, or in no orbital, as between the atoms. Most metals' empty p shells aren't projected on, so their neighbours' counts and shares take in part of that weight.", "These states are calculated without spin–orbit coupling, which would split In 5p."], "structure": {"cell": {"a": 3.233, "c": 14.598}, "sites": [["Nb", "4f", "1/3", "2/3", 0.585], ["In", "2c", "1/3", "2/3", 0.25], ["B", "2a", 0, 0, 0]], "relaxed_in": "r²SCAN", "starting_structure": "a calculated one from the Open Quantum Materials Database"}, "values": {"filled_shells": {"Nb 4d": {"electrons_per_atom": 4.1, "centre_eV": -2.39, "lower_mark_eV": -5.8, "upper_mark_eV": -0.6}, "In 5s": {"electrons_per_atom": 1.1, "centre_eV": -5.43, "lower_mark_eV": -8.2, "upper_mark_eV": -2.1}, "In 5p": {"electrons_per_atom": 2.1, "centre_eV": -2.74, "lower_mark_eV": -6.9, "upper_mark_eV": -0.9}, "B 2p": {"electrons_per_atom": 2.4, "centre_eV": -2.9, "lower_mark_eV": -4.5, "upper_mark_eV": -1.6}}, "states_at_the_fermi_level_per_eV_per_atom": 0.25, "mean_states_per_eV_per_atom_in_ranges_from_the_fermi_level": {"−1.5 to 0 eV": 0.56, "−0.3 to 0 eV": 0.3, "0 to 0.3 eV": 0.22, "0 to 1.5 eV": 0.47}, "shares_at_the_fermi_level_percent": {"Nb 4d": 87, "In 5p": 9, "B 2p": 2, "In 5s": 1, "the rest": 2}, "states_at_the_fermi_level_per_eV_per_atom_of_its_element": {"Nb 4d": 0.43, "In 5s": 0.006, "In 5p": 0.084, "B 2p": 0.021}}, "ground_state": {"method": "r²SCAN", "program": "our DFT code", "energy_above_hull_meV_per_atom": 19, "magnetic_order": "none"}, "notes_on_the_results": {"notes": ["Within 1.5 eV of the Fermi level the density of states, per eV and atom and averaged over about 0.1 eV, is highest (0.95) at the lower end of that range. Within 1.5 eV of the Fermi level it is lowest (0.20) at +0.15 eV."]}, "run_times": {"this_property": ["Our DFT code, r²SCAN single point with density of states (8 atoms, 507 k-points, 2,645-point k-mesh for the density of states): 29 s on 4 vCPUs (AMD EPYC)."]}}